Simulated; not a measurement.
{"formula": "KCdGeAs2", "space_group": "P-1", "property": "spin–orbit splittings at the band edges", "method": {"name": "r²SCAN with spin–orbit coupling", "program": "dft", "known_error": "In our tests on 11 semiconductors with no atom heavier than tellurium, r²SCAN's split-off energies were typically 5% under the measured ones (in Carrier and Wei, arXiv:cond-mat/0403409), while its gaps are usually too narrow, and its spin splittings have had only one test against measurement (Sakano et al., arXiv:1205.3005)."}, "notes": ["The bands, and so the gap, were made self-consistent with spin–orbit coupling, with no atom moved.", "The crystal has an inversion, which with time reversal keeps every level twofold, so no band's spins are split.", "Coordinates of k are in the reciprocal axes of the conventional cell."], "caution": "The crystal's structure or ground state is in some doubt; see the notes after the results.", "structure": {"cell": {"a": 7.96, "b": 8.376, "c": 8.704, "alpha": 71.16, "beta": 75.23, "gamma": 73.76}, "sites": [["K", "2i", 0.0442, 0.2299, 0.1777], ["K", "2i", 0.0601, 0.1942, 0.6899], ["Cd", "2i", 0.4749, 0.8286, 0.6664], ["Cd", "2i", 0.4934, 0.8987, 0.1855], ["Ge", "2i", 0.3397, 0.5515, 0.5268], ["Ge", "2i", 0.4537, 0.5857, 0.0995], ["As", "2i", 0.2494, 0.4444, 0.3333], ["As", "2i", 0.2577, 0.8704, 0.465], ["As", "2i", 0.2704, 0.4088, 0.8206], ["As", "2i", 0.291, 0.8725, 0.9666]], "relaxed_in": "r²SCAN+rVV10", "starting_structure": "a measured one from the Crystallography Open Database"}, "values": {"r²SCAN_gap_without_the_coupling_eV": 1.05, "r²SCAN_gap_with_the_coupling_eV": 1.04, "valence_top_at": "zone-boundary point k = (0, 0.5, 0)", "conduction_bottom_at": "Γ", "valence_spin_splitting_meV": 0, "valence_spin_splitting_coefficient_α_eV_Å": 0, "conduction_spin_splitting_meV": 0, "conduction_spin_splitting_coefficient_α_eV_Å": 0}, "ground_state": {"method": "r²SCAN+rVV10", "program": "dft", "energy_above_hull_meV_per_atom": 0, "magnetic_order": "none"}, "notes_on_the_results": {"notes": ["Without the coupling, neither edge is a threefold level that lies clear of the other bands, so no split-off energy is given.", "The remaining notes are on the crystal's structure and ground state.", "At its size, the gap in r²SCAN+rVV10 is typically 20 to 40% too narrow, by our tests, and can be under half the real one."]}, "run_times": {"this_property": ["r²SCAN single point, 2 runs (20 atoms): 24 s (3×3×3 k-mesh) and 47 s (80 k-points) on 4 vCPUs.", "r²SCAN single point with band energies, 3 runs (20 atoms, 3×3×3 k-mesh): from 39 s (bands at 15 k-points) to 77 s (bands at 92 k-points) on 4 vCPUs, summing to 2.9 min.", "r²SCAN+SOC single point with band energies (20 atoms, 3×3×3 k-mesh, with a search for the band edges over many further k-points): 33 s on 16 vCPUs (AMD EPYC).", "Together these used 25 vCPU-minutes."]}}